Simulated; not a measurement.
{"formula": "SiH", "space_group": "P-3m1", "property": "one free layer's structure and bands, and the energy to peel it off the crystal", "method": {"name": "r²SCAN+rVV10, with HSE06 for the gap that is marked so", "program": "dft", "known_error": "In our tests its exfoliation energies lay within the wide scatter of measurements for three crystals and 35% under the one measurement for a fourth, the gaps of 11 monolayers were on average a fifth narrower than tunnelling spectra give on a substrate (which itself narrows them), and the ionisation energies of three dichalcogenides were within 0.15 eV of the usual values on a substrate, so that with the narrow gaps their affinities came out 0.4 to 0.6 eV too large, while wide-gap BN's ionisation energy was 1.5 eV too small. Those tests were all without HSE06."}, "notes": ["The layer's values leave out spin–orbit coupling.", "The shortest contact between the crystal's layers is H–H.", "The layer was relaxed with about 14 Å of vacuum between its images, keeping its symmetry, and wasn't tested for distortions or unstable vibrations. Its cell is converged to about 0.3% by its stress, with any steps made between relaxations in fixed cells.", "The space group and the ground state are the bulk crystal's, as are the sizes of the errors in the later notes, though their warnings about the method hold for the layer too.", "The remaining notes are on the crystal's structure and ground state.", "The gap in r²SCAN+rVV10 is typically 20 to 30% too narrow, by our tests."], "caution": "Some of these results are doubtful; see the notes after them.", "structure": {"free_layer": {"layer_group_in_its_standard_setting": "p-3m1", "cell": {"a": 3.861, "b": 3.861, "gamma": 120.0}, "columns": ["element", "x", "y", "height_Å"], "atoms": [["Si", 0.3333, 0.6667, -0.362], ["Si", 0.6667, 0.3333, 0.362], ["H", 0.3333, 0.6667, -1.855], ["H", 0.6667, 0.3333, 1.855]], "relaxed_in": "r²SCAN+rVV10"}, "bulk_crystal": {"cell": {"a": 3.869, "c": 4.992}, "sites": [["Si", "2d", "1/3", "2/3", 0.0717], ["H", "2d", "1/3", "2/3", 0.3706]], "relaxed_in": "r²SCAN+rVV10", "starting_structure": "a measured one from the Crystallography Open Database"}}, "values": {"exfoliation_energy_meV_per_Å2": 8.8, "exfoliation_energy_meV_per_atom": 28, "layer_band_gap_eV": 2.43, "layer_gap_is_direct": false, "layer_least_direct_gap_eV": 2.69, "layer_valence_top_at": "Γ", "layer_conduction_bottom_at": "M", "layer_band_gap_hse06_eV": 2.91, "layer_ionisation_energy_eV": 5.28, "layer_electron_affinity_eV": 2.85, "layer_magnetic_order": "none", "layer_thickness_between_outermost_nuclei_Å": 3.71, "layer_strain_when_freed_percent": -0.2, "layer_spacing_in_the_crystal_Å": 4.99, "shortest_contact_between_layers_Å": 2.58}, "ground_state": {"method": "r²SCAN+rVV10", "program": "dft", "energy_above_hull_meV_per_atom": 49, "magnetic_order": "none"}, "notes_on_the_results": {"notes": ["Where the edges lie is less sure than the gap, since other valleys may come close.", "In HSE06, by the DFT code, at the same positions and without spin–orbit coupling, the layer's gap is 2.91 eV, indirect by 0.28 eV. The crystal's gap in HSE06 is 2.74 eV."]}, "run_times": {"this_property": ["r²SCAN+rVV10 single point, 6 runs (4 atoms): from 4 s to 8 s (both of those: 6×6×6 k-mesh) on 4 vCPUs (AMD EPYC), summing to 38 s.", "r²SCAN+rVV10 relaxation in a fixed cell, 4 runs (4 atoms): from 6 s (6×6×6 k-mesh, 3 steps) to 9 s (36 k-points, cell with vacuum, 3 steps) on 4 vCPUs (AMD EPYC), summing to 30 s.", "r²SCAN+rVV10 single point with band energies, 2 runs (4 atoms, 36 k-points, cell with vacuum): 9 s (bands at 30 k-points) and 10 s (bands at 55 k-points) on 4 vCPUs (AMD EPYC).", "HSE06 single point with band energies, 2 runs (4 atoms, bands at 2 k-points): 5 s (36 k-points, cell with vacuum) and 7 s (144 k-points) on 16 vCPUs (AMD EPYC).", "Together these used 9.0 vCPU-minutes."]}}